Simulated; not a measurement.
{"formula": "SrIn2P2", "space_group": "P6_3/mmc", "property": "Seebeck coefficient against doping and temperature", "of": {"carriers": "holes"}, "method": {"name": "Boltzmann equation at a constant relaxation time, on r²SCAN's bands with spin–orbit coupling and without rVV10", "program": "The DFT code and BoltzTraP2 26.3.1", "known_error": "In our tests on 18 doped crystals with gaps under 1 eV in r²SCAN, it missed 76 measured coefficients by 24 μV/K in the median, and nine in ten by under 100. Our checks add no k-points between the lines that a note describes, so a value can occasionally be off by several times what they show, above all where many bands cross near an edge, as in a supercell."}, "notes": ["Each mass is that of one parabolic band with as many holes and the same conductivity or Seebeck coefficient. Those are of the holes alone, and count the undoped crystal's own among them.", "The values without an axis are for grains of all orientations side by side.", "While one sign of carrier conducts, the coefficient depends on how the relaxation time changes with energy, and not on its length. The second set of values has scattering in proportion to the density of states, which in doped crystals missed measurements by more, nearly always falling short, and sometimes had the wrong sign.", "The highest power factor is sought among the dopings of 10¹⁷ to 10²¹ per cm³ that give the coefficient the carriers' own sign, and leave the Fermi level within 0.5 eV of the gap.", "Doping only moves the Fermi level in the static crystal's bands, which is crude at 10²¹ per cm³. Phonon drag and polarons are left out, and whether the crystal can be so doped or so heated isn't calculated."], "caution": "Some of these results are doubtful; see the notes after them.", "structure": {"cell": {"a": 4.105, "c": 17.855}, "sites": [["Sr", "2a", 0, 0, 0], ["In", "4f", "1/3", "2/3", 0.1722], ["P", "4f", "1/3", "2/3", 0.6087]], "relaxed_in": "r²SCAN+rVV10", "starting_structure": "a measured one from the Crystallography Open Database"}, "values": {"net_doping_per_cm3": [1e+18, 1e+19, 1e+20, 1e+21], "seebeck_coefficient_microvolt_per_K": {"300 K": [331, 150, 45, null], "600 K": [424, 233, 86, null], "900 K": [456, 289, 123, null]}, "seebeck_coefficient_with_scattering_by_density_of_states_microvolt_per_K": {"300 K": [281, 105, 17, null], "600 K": [366, 176, 39, null], "900 K": [389, 225, 64, null]}, "seebeck_coefficient_by_axis_microvolt_per_K": {"a": {"300 K": [342, 161, 51, null], "600 K": [441, 249, 98, null], "900 K": [425, 306, 138, null]}, "c": {"300 K": [328, 147, null, null], "600 K": [419, 228, 81, null], "900 K": [467, 282, 117, null]}}, "conductivity_over_relaxation_time_1e18_per_ohm_m_s": {"300 K": [0.14, 1.3, 9.5, null], "600 K": [0.12, 1.2, 9.2, null], "900 K": [0.11, 1.0, 8.6, null]}, "conductivity_over_relaxation_time_by_axis_1e18_per_ohm_m_s": {"a": {"300 K": [0.047, 0.46, 4.1, null], "600 K": [0.044, 0.44, 4.0, null], "900 K": [0.045, 0.42, 3.9, null]}, "c": {"300 K": [0.33, 3.1, 20, null], "600 K": [0.28, 2.6, 20, null], "900 K": [0.24, 2.3, 18, null]}}, "undoped_seebeck_coefficient_microvolt_per_K": {"600 K": -47, "900 K": 9}, "undoped_seebeck_coefficient_with_scattering_by_density_of_states_microvolt_per_K": {"600 K": -360, "900 K": -16}, "undoped_seebeck_coefficient_by_axis_microvolt_per_K": {"a": {"600 K": -503, "900 K": -372}, "c": {"600 K": 350, "900 K": 369}}, "undoped_conductivity_over_relaxation_time_1e18_per_ohm_m_s": {"600 K": 0.00091, "900 K": 0.03}, "undoped_conductivity_over_relaxation_time_by_axis_1e18_per_ohm_m_s": {"a": {"600 K": 0.00063, "900 K": 0.022}, "c": {"600 K": 0.0015, "900 K": 0.046}}, "undoped_carriers_of_each_sign_per_cm3": {"600 K": 3600000000000000.0, "900 K": 1.6e+17}, "fermi_level_below_the_valence_band_top_eV": {"300 K": [-0.03, 0.04, 0.22, null], "600 K": [-0.13, 0.0, 0.21, null], "900 K": [-0.25, -0.06, 0.19, null]}, "conductivity_mass_in_electron_masses": {"300 K": [0.2, 0.21, 0.3, null], "600 K": [0.23, 0.24, 0.31, null], "900 K": [0.27, 0.27, 0.33, null]}, "seebeck_mass_in_electron_masses": {"300 K": [0.28, 0.28, 0.32, null], "600 K": [0.29, 0.3, 0.33, null], "900 K": [0.31, 0.31, 0.34, null]}, "highest_power_factor_over_relaxation_time_1e10_W_per_m_K2_s": {"300 K": 3.0, "600 K": 7.7, "900 K": 13}, "doping_at_that_power_factor_per_cm3": {"300 K": 1e+19, "600 K": 4e+19, "900 K": 7e+19}, "seebeck_coefficient_at_that_power_factor_microvolt_per_K": {"300 K": 145, "600 K": 142, "900 K": 144}, "gap_of_these_bands_eV": 0.81}, "ground_state": {"method": "r²SCAN+rVV10", "program": "dft", "energy_above_hull_meV_per_atom": 0, "magnetic_order": "none"}, "notes_on_the_results": {"notes": ["The undoped crystal's own electrons and holes change the coefficient by 10 μV/K or more up to 10¹⁸ per cm³ at 900 K, and the second set's often at heavier doping and lower temperature too. Those values hang on the gap, and on giving electrons and holes the same relaxation time. r²SCAN usually makes a gap too narrow. HSE06 gives these bands a gap of 1.03 eV.", "The bands have a gap of 0.81 eV, against a gap of 0.81 eV without spin–orbit coupling.", "The sums count the calculated bands' states within 1.2 eV of the band edges, with BoltzTraP2's limit on the Fermi function's argument (fd._FD_XMAX) set to 60. For the second set, our script finds the mean squared velocity at each energy in bins of 0.005 meV, on up to eight randomly shifted k-meshes.", "BoltzTraP2 interpolated the bands from 179 k-points that symmetry leaves distinct, and misses further points near the edges by about 2 meV. The crystal's lattice planes lie up to 17.9 Å apart, so each k-point near a band edge was put on a line of 12 across the zone, at right angles to those planes. As a check, the sums were repeated with lines of half as many, and with a Fourier series that is smoother from one line to the next, each time with other random shifts. That changes the given tables of Seebeck coefficients and conductivities by 4% or less, with a coefficient's size taken as at least 86 μV/K and at most 500. Any that it changes by over 5%, or doesn't give, is null, as is an axis's coefficient wherever its conductivity is. So is any mass or power factor that rests on one, or itself changes by over 10%, or whose best doping isn't settled.", "The undoped values hang on the gap, and the coefficient above all on the assumption that electrons and holes have the same relaxation time. At 900 K the two sets disagree even in its sign, so the bands alone don't settle it. At 600 K they hold only for a perfect crystal, since a real one's defects can outnumber so few carriers. At 300 K so few carriers cross the gap that they aren't given.", "A Seebeck coefficient is also null where the Fermi level would lie over 0.5 eV beyond the gap, which wasn't calculated.", "The remaining notes are on the crystal's structure and ground state.", "Learned potentials relaxed some other structures of this formula and put them higher, and DFT didn't calculate them, so one may still be lower.", "At its size, the gap in r²SCAN+rVV10 is typically 20 to 40% too narrow, by our tests, and can be under half the real one."]}, "run_times": {"this_property": ["r²SCAN single point, 2 runs (10 atoms): 7 s (72 k-points) and 9 s (243 k-points) on 4 vCPUs (AMD EPYC).", "r²SCAN single point with band energies, 2 runs (10 atoms, 128 k-points): 9 s (bands at 13 k-points) and 19 s (bands at 66 k-points) on 4 vCPUs (AMD EPYC).", "r²SCAN+SOC single point with band energies, 3 runs (10 atoms, 98 k-points): from 10 s (bands at 10 k-points) to 27 s (bands at 67 k-points) on 16 vCPUs (AMD EPYC), summing to 49 s.", "r²SCAN+SOC single point with band energies (10 atoms, 98 k-points, bands at 116 k-points): 2.1 min on 4 vCPUs (Intel Xeon).", "BoltzTraP2, band interpolation and Boltzmann transport, 3 runs (10 atoms, 10 bands): from 9 s (179 irreducible k-points) to 14 s (122 irreducible k-points) on 4 vCPUs (AMD EPYC), summing to 37 s.", "Together these used 27 vCPU-minutes."]}}